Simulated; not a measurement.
{"formula": "C34H22N4O8", "space_group": "P-1", "property": "spin–orbit splittings at the band edges", "method": {"name": "r²SCAN with spin–orbit coupling", "program": "dft", "known_error": "In our tests on 11 semiconductors with no atom heavier than tellurium, r²SCAN's split-off energies were typically 5% under the measured ones (in Carrier and Wei, arXiv:cond-mat/0403409), while its gaps are usually too narrow, and its spin splittings have had only one test against measurement (Sakano et al., arXiv:1205.3005)."}, "notes": ["The bands, and so the gap, were made self-consistent with spin–orbit coupling, with no atom moved.", "The crystal has an inversion, which with time reversal keeps every level twofold, so no band's spins are split.", "Coordinates of k are in the reciprocal axes of the conventional cell.", "The remaining notes are on the crystal's structure and ground state.", "In a crystal of molecules, the gap in r²SCAN+rVV10 was typically 35 to 45% narrower than by G₀W₀ in our tests."], "values": {"r²SCAN_gap_without_the_coupling_eV": 2.39, "r²SCAN_gap_with_the_coupling_eV": 2.39, "valence_top_at": "zone-boundary point k = (0.5, 0, 0)", "conduction_bottom_at": "zone-boundary point k = (0.5, 0, 0)", "valence_spin_splitting_meV": 0, "valence_spin_splitting_coefficient_α_eV_Å": 0, "conduction_spin_splitting_meV": 0, "conduction_spin_splitting_coefficient_α_eV_Å": 0}, "structure": {"cell": {"a": 6.915, "b": 7.055, "c": 13.742, "alpha": 92.94, "beta": 103.09, "gamma": 106.07}, "sites": [["C", "2i", 0.0303, 0.1687, 0.2533], ["C", "2i", 0.0275, 0.306, 0.8994], ["C", "2i", 0.0767, 0.7865, 0.9465], ["C", "2i", 0.1349, 0.2387, 0.1009], ["C", "2i", 0.1324, 0.759, 0.0512], ["C", "2i", 0.1857, 0.2134, 0.2035], ["C", "2i", 0.1738, 0.8504, 0.8004], ["C", "2i", 0.2048, 0.4306, 0.6252], ["C", "2i", 0.2171, 0.6823, 0.2485], ["C", "2i", 0.2381, 0.3296, 0.948], ["C", "2i", 0.2887, 0.2924, 0.0453], ["C", "2i", 0.2829, 0.0966, 0.5186], ["C", "2i", 0.3387, 0.7946, 0.1062], ["C", "2i", 0.3605, 0.4627, 0.5621], ["C", "2i", 0.3819, 0.7567, 0.2051], ["C", "2i", 0.3929, 0.3052, 0.5082], ["C", "2i", 0.4692, 0.6562, 0.5535], ["H", "2i", 0.0601, 0.1485, 0.3321], ["H", "2i", 0.1049, 0.405, 0.7658], ["H", "2i", 0.1508, 0.8395, 0.4402], ["H", "2i", 0.2365, 0.644, 0.3247], ["H", "2i", 0.2968, 0.8816, 0.7612], ["H", "2i", 0.3472, 0.2353, 0.2419], ["H", "2i", 0.3538, 0.3752, 0.9055], ["H", "2i", 0.4483, 0.3032, 0.0827], ["H", "2i", 0.4418, 0.7794, 0.593], ["H", "2i", 0.4617, 0.8549, 0.0696], ["H", "2i", 0.4611, 0.2197, 0.7502], ["O", "2i", 0.0162, 0.3648, 0.582], ["O", "2i", 0.2259, 0.0479, 0.5938], ["O", "2i", 0.2789, 0.4831, 0.7191], ["O", "2i", 0.2539, 0.9716, 0.4379], ["N", "2i", 0.0223, 0.6554, 0.1975], ["N", "2i", 0.2282, 0.8303, 0.8971]], "relaxed_in": "r²SCAN+rVV10", "starting_structure": "a measured one from the Crystallography Open Database"}, "ground_state": {"method": "r²SCAN+rVV10", "program": "dft", "energy_above_hull_meV_per_atom": 205, "magnetic_order": "none"}, "notes_on_the_results": {"notes": ["Without the coupling, neither edge is a threefold level that lies clear of the other bands, so no split-off energy is given.", "The remaining notes are on the crystal's structure and ground state.", "Its volume ends 7% smaller than in the measured structure from which it began. The calculation leaves out thermal and zero-point expansion."]}, "run_times": {"this_property": ["r²SCAN single point, 2 runs (68 atoms): 8 s (18 k-points) and 16 s (72 k-points) on 16 vCPUs (AMD EPYC).", "r²SCAN single point with band energies, 2 runs (68 atoms, 18 k-points): 11 s (bands at 32 k-points) and 43 s (bands at 72 k-points) on 16 vCPUs.", "r²SCAN+SOC single point with band energies (68 atoms, 18 k-points, with a search for the band edges over many further k-points): 36 s on 16 vCPUs (AMD EPYC).", "Together these used 30 vCPU-minutes."]}}